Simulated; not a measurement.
{"formula": "BaCoGe", "space_group": "P4/nmm", "property": "one free layer's structure and bands, and the energy to peel it off the crystal", "method": {"name": "r²SCAN+rVV10", "program": "dft", "known_error": "Layers with moments or a Hubbard U are all but untested against measurement, and in our tests of r²SCAN+rVV10 on others its exfoliation energies lay within the wide scatter of measurements for three crystals and 35% under the one measurement for a fourth, and of gapless layers only graphene has been compared, whose work function it put 0.3 eV too low."}, "notes": ["The layer's values leave out spin–orbit coupling.", "The free layer keeps the order of spins that it has within the crystal, though the crystal as a whole is antiferromagnetic, and no other was tried.", "r²SCAN can give a metal moments that the real one lacks, so the layer's may be false, and so may the bands that it has with them.", "The crystal's spins or orbitals distort it. The bulk structure given here averages that out, but the layer keeps it, and its strain and contacts are counted from the distorted crystal.", "The layer was relaxed with about 14 Å of vacuum between its images, keeping its symmetry, and wasn't tested for distortions or unstable vibrations. Its cell is converged to about 0.3% by its stress, with any steps made between relaxations in fixed cells.", "The space group and the ground state are the bulk crystal's, as are the sizes of the errors in the later notes, though their warnings about the method hold for the layer too.", "The remaining notes are on the crystal's structure and ground state.", "r²SCAN puts the magnetic metals Cr, Fe and Co too low in energy beside many of their compounds, so one that has been made can seem unstable, most of all where that element is among its competing phases.", "r²SCAN+rVV10 can give a metal moments that are too large, or that the real one lacks, and can choose the wrong order."], "caution": "Some of these results are doubtful; see the notes after them.", "values": {"exfoliation_energy_meV_per_Å2": 40.9, "exfoliation_energy_meV_per_atom": 115, "layer_band_gap_eV": 0.0, "layer_states_at_fermi_level_per_eV_per_atom": 0.69, "layer_work_function_eV": 2.74, "layer_magnetic_order": "ferrimagnetic", "layer_net_moment_μB_per_formula_unit": 0.39, "layer_thickness_between_outermost_nuclei_Å": 5.43, "layer_strain_when_freed_percent": {"least": 0.4, "greatest": 0.8}, "layer_spacing_in_the_crystal_Å": 9.85, "shortest_contact_between_layers_Å": 5.1}, "structure": {"free_layer": {"layer_group_in_its_standard_setting": "cmme", "cell": {"a": 5.799, "b": 5.897, "gamma": 90.0}, "columns": ["element", "x", "y", "height_Å", "moment_within_its_sphere_μB"], "atoms": [["Ba", 0.0, 0.75, -2.716, -0.04], ["Ba", 0.5, 0.25, -2.716, -0.04], ["Ba", 0.0, 0.25, 2.716, -0.04], ["Ba", 0.5, 0.75, 2.716, -0.04], ["Co", 0.25, 0.0, 0.0, -1.53], ["Co", 0.25, 0.5, 0.0, 1.48], ["Co", 0.75, 0.0, 0.0, -1.53], ["Co", 0.75, 0.5, 0.0, 1.48], ["Ge", 0.0, 0.25, -1.196, 0.0], ["Ge", 0.5, 0.75, -1.196, 0.0], ["Ge", 0.0, 0.75, 1.196, 0.0], ["Ge", 0.5, 0.25, 1.196, 0.0]], "relaxed_in": "r²SCAN+rVV10"}, "bulk_crystal": {"origin_choice": 2, "cell": {"a": 4.112, "c": 9.851}, "sites": [["Ba", "2c", 0.25, 0.25, 0.2864], ["Co", "2a", 0.75, 0.25, 0], ["Ge", "2c", 0.25, 0.25, 0.8803]], "relaxed_in": "r²SCAN+rVV10", "starting_structure": "a calculated one from the Alexandria database"}}, "ground_state": {"method": "r²SCAN+rVV10", "program": "dft", "energy_above_hull_meV_per_atom": 137, "magnetic_order": "antiferromagnetic"}, "notes_on_the_results": {"notes": ["Those differ slightly, which adds to the error of any difference between the runs, and can by itself fail a check.", "The cell given is the layer's magnetic one, with 2 times the area of its chemical cell.", "The shortest contact between the crystal's layers is Ba–Ba, which may be partly a chemical bond, unlike those in the van der Waals crystals of our tests.", "The remaining notes are on the crystal's structure and ground state.", "In its magnetic order, a distortion strains the crystal by up to 1.1%, which is averaged out in the structure that is given."]}, "run_times": {"this_property": ["r²SCAN+rVV10 single point, 3 runs (12 atoms, 700 k-points, spin-polarised): 38 s to 2.4 min each on 16 vCPUs (AMD EPYC), summing to 4.4 min.", "r²SCAN+rVV10 single point, 2 runs (12 atoms, 100 k-points, spin-polarised, cell with vacuum): 98 s to 12 min each on 16 vCPUs (AMD EPYC).", "r²SCAN+rVV10 relaxation in a fixed cell, 4 runs (12 atoms, 100 k-points, spin-polarised, cell with vacuum): from 2.8 min (3 steps) to 4.5 min (4 steps) on 16 vCPUs (AMD EPYC), summing to 16 min.", "r²SCAN+rVV10 single point with band energies, 2 runs (12 atoms, 100 k-points, bands at 96 k-points, spin-polarised, cell with vacuum): 3.6 to 9.1 min each on 16 vCPUs (AMD EPYC).", "Together these used 12 vCPU-hours."]}}